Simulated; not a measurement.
{"formula": "Cs3CaPb2Cl9", "space_group": "P-3m1", "property": "effective masses", "method": {"name": "r²SCAN+rVV10 without spin–orbit coupling or phonons, as the bare bands' conductivity masses, averaged over each edge's carriers at 300 K", "program": "The DFT code and BoltzTraP2 26.3.1", "known_error": "Without spin–orbit coupling, masses in compounds of Tl, Pb, Bi, Po or At can be far off, and in our tests on two lead chalcogenides were about four times the measured ones or more."}, "notes": ["A carrier's mass is the harmonic mean over directions.", "The distance to the next band is the least at one k-point, among the states within 0.1 eV of the edge.", "Spin–orbit coupling on its heavy atoms can change the masses markedly.", "The remaining notes are on the crystal's structure and ground state.", "Without spin–orbit coupling, the gap in r²SCAN+rVV10 of a halide of Tl or Pb is typically about 10% too narrow.", "With spin–orbit coupling a gap in r²SCAN+rVV10 is usually too narrow, so it needn't be nearer the real one than the gap without."], "structure": {"cell": {"a": 7.839, "c": 9.601}, "sites": [["Cs", "1a", 0, 0, 0], ["Cs", "2d", "1/3", "2/3", 0.3343], ["Ca", "1b", 0, 0, 0.5], ["Pb", "2d", "1/3", "2/3", 0.8267], ["Cl", "3e", 0.5, 0, 0], ["Cl", "6i", 0.1613, 0.8387, 0.6608]], "relaxed_in": "r²SCAN+rVV10", "starting_structure": "a calculated one from the Alexandria database"}, "values": {"electron_mass_mₑ": 0.73, "electron_masses_by_direction_mₑ": {"in the ab plane": 0.56, "along c": 1.8}, "electron_density_of_states_mass_mₑ": 0.71, "effective_density_of_conduction_states_at_300_K_per_cm3": 1.5e+19, "conduction_bottom_at": "Γ", "distance_to_the_next_conduction_band_eV": 0.08, "hole_mass_mₑ": 0.81, "hole_masses_by_direction_mₑ": {"in the ab plane": 0.88, "along c": 0.69}, "hole_density_of_states_mass_mₑ": 0.75, "effective_density_of_valence_states_at_300_K_per_cm3": 1.6e+19, "valence_top_at": "Γ", "distance_to_the_next_valence_band_eV": 1.3}, "ground_state": {"method": "r²SCAN+rVV10", "program": "dft", "energy_above_hull_meV_per_atom": 23, "magnetic_order": "none"}, "run_times": {"this_property": ["r²SCAN+rVV10 single point with band energies, 5 runs (15 atoms, 18 k-points): from 6 s (bands at 20 k-points) to 28 s (bands at 320 k-points) on 16 vCPUs (Intel Xeon), summing to 85 s.", "BoltzTraP2, band interpolation and Boltzmann transport (15 atoms, 4 bands, 136 irreducible k-points): 2 s on 4 vCPUs (AMD EPYC).", "Together these used 23 vCPU-minutes."]}}